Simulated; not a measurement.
{"formula": "ZrW2Mn9", "space_group": "R-3m", "property": "relaxed structure and formation energy", "method": {"name": "r²SCAN", "program": "dft", "known_error": "On magnetic metals in our tests, it missed measured formation enthalpies by 0.08 eV per atom and volumes by 2% on average. Its competing phases and elements may have used any of our builds. Put on one zero, their energies agreed within 0.13 meV per atom in nine of ten, but about one magnetic run in fifty ended in another state."}, "notes": ["A learned potential took the relaxation's first steps, and DFT finished it. No distortion of lower symmetry was looked for, except any that an order of spins or orbitals brings, so the crystal may be unstable against one.", "The values with spin–orbit coupling rest on a further run, with no atom moved and the spins started along c. All the others leave it out.", "The hull is built from a list of measured and predicted phases of these elements, in the same method. Most of those were relaxed by a learned potential and then loosely by DFT, which in a few left the potential's cell as it was.", "In our tests the cohesive energies of 22 transition metals missed by 0.4 eV per atom on average, and a compound carries its elements' errors in proportion.", "The states at the Fermi level are averaged over about 0.1 eV.", "A label such as Mn1 counts that element's sites, in the structure's order.", "The formation energy is relative to ω-Zr (lower in r²SCAN than its usual form), bcc W and antiferromagnetic δ-Mn (lower in r²SCAN than its usual form).", "Our list of phases has no other structure of this formula, so none was compared.", "r²SCAN can give a metal moments that are too large, or that the real one lacks, and can choose the wrong order.", "r²SCAN's large moments on Mn made several metals' volumes over 5% too large in our tests."], "caution": "Some of these results are doubtful; see the notes after them.", "structure": {"cell": {"a": 4.918, "c": 23.913}, "sites": [["Zr", "3a", 0, 0, 0], ["W", "6c", 0, 0, 0.1438], ["Mn", "3b", 0, 0, 0.5], ["Mn", "6c", 0, 0, 0.3374], ["Mn", "18h", 0.1614, 0.8386, 0.246]], "relaxed_in": "r²SCAN", "before_relaxation": {"source": "a calculated one from the Alexandria database", "space_group": "R-3m", "cell": {"a": 4.742, "c": 23.43}, "sites": [["Zr", "3a", 0, 0, 0], ["W", "6c", 0, 0, 0.1411], ["Mn", "3b", 0, 0, 0.5], ["Mn", "6c", 0, 0, 0.3391], ["Mn", "18h", 0.1606, 0.8394, 0.2478]]}}, "values": {"formation_energy_eV_per_atom": 0.115, "energy_above_hull_meV_per_atom": 158, "cohesive_energy_eV_per_atom": 4.11, "band_gap_eV": 0.0, "states_at_fermi_level_per_eV_per_atom": 0.92, "unenhanced_sommerfeld_coefficient_mJ_per_K2_per_mol_of_atoms": 2.16, "density_g_per_cm3": 9.48, "volume_Å3_per_atom": 13.92, "magnetic_order": "antiferromagnetic", "kind_of_order_is_decided_in_this_method": true, "net_moment_μB_per_formula_unit": 0.0, "formation_energy_with_spin_orbit_eV_per_atom": 0.117, "band_gap_with_spin_orbit_eV": 0.0, "states_at_fermi_level_with_spin_orbit_per_eV_per_atom": 0.89, "dimensions_of_bonding": 3, "is_polar": false, "nearest_neighbours_Å": {"Mn–Mn": 2.38, "W–Mn": 2.8, "Zr–Mn": 2.84}, "neighbours": {"Zr": "18 Mn (6 at 2.84 and 12 at 3.23 Å) and 2 W at 3.44 Å", "W": "12 Mn (3 at 2.80, 6 at 2.81 and 3 at 2.89 Å), 3 W at 3.04 Å and 1 Zr at 3.44 Å", "Mn1": "6 Mn at 2.40 Å and 6 W at 2.89 Å [icosahedron]", "Mn2": "9 Mn (3 at 2.47, 3 at 2.58 and 3 at 2.85 Å) and 3 Zr at 2.84 Å", "Mn3": "7 Mn at 2.38 to 2.58 Å, 3 W (1 at 2.80 and 2 at 2.81 Å) and 2 Zr at 3.23 Å [icosahedron]"}, "lowest_mixture_of_other_formulas": [{"formula": "Mn", "share_of_atoms": 0.583}, {"formula": "ZrMn2", "space_group": "P6_3/mmc", "share_of_atoms": 0.25, "formation_energy_eV_per_atom": -0.171, "structure_is_from": "the Materials Project"}, {"formula": "W", "share_of_atoms": 0.167}], "energy_above_that_mixture_meV_per_atom": 158}, "notes_on_the_results": {"notes": ["In its magnetic order, a distortion strains the crystal by up to 0.9% and shifts atoms by up to 0.07 Å, which is averaged out in the structure that is given."]}, "run_times": {"relaxation_and_ground_state": ["The learned potential PET-OMat, first guess at the structure, which DFT may not use (12 atoms): 7 s on 4 vCPUs (AMD EPYC).", "r²SCAN single point, 4 runs (12 atoms, spin-polarised): from 51 s (196 k-points, light settings) to 2.2 min (64 k-points) on 4 vCPUs, summing to 5.0 min.", "r²SCAN relaxation, 6 runs (spin-polarised): from 42 s (12 atoms, 256 k-points, 9 steps) to 2.1 min (24 atoms, 120 k-points, 8 steps) on 16 vCPUs, summing to 8.7 min.", "r²SCAN single point, 21 runs (12 atoms, light settings): from 11 s to 47 s (both of those: 196 k-points, spin-polarised) on 4 vCPUs, summing to 8.2 min.", "r²SCAN single point, 54 runs (spin-polarised): from 10 s (12 atoms, 196 k-points, light settings) to 1.9 min (24 atoms, 128 k-points, light settings) on 16 vCPUs, summing to 31 min.", "r²SCAN single point with band energies (24 atoms, 270 k-points, bands at 180 k-points, spin-polarised): 84 s on 16 vCPUs (AMD EPYC).", "r²SCAN single point with density of states (24 atoms, 72 k-points, 576-point k-mesh for the density of states, spin-polarised): 93 s on 16 vCPUs (Intel Xeon).", "r²SCAN+SOC single point with density of states (24 atoms, 72 k-points, 576-point k-mesh for the density of states): 2.4 min on 16 vCPUs (AMD EPYC).", "Together these used 13 vCPU-hours."]}}